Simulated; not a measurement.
{"formula": "Ni2RhSn", "space_group": "C2/m", "property": "magnetocrystalline anisotropy and orbital moments", "method": {"name": "r²SCAN with spin–orbit coupling, in the projected form, by second variation, summed by tetrahedra, without the spins' canting", "program": "dft", "known_error": "On 20 ferromagnetic metals in our tests, given their measured structures and orders, it had the measured easy direction for 16 and the anisotropy constant within a factor of two for 10, but another order can reverse its sign. r²SCAN has no unique form for spins that can tilt. On 60 random magnets with small cells, in the DFT code but with smearing, older PAW data and coarser k-meshes, the spin–orbit part in its multicollinear form, which we trust less, differed from the projected form's by a median of 21%, and had the other sign for 6."}, "notes": ["The anisotropy field is 2K/M, the magnetic hardness is √(K/μ₀M²), and the bound on the energy product is for a coercivity as large as that field.", "The anisotropy is for 0 K, and includes the dipolar energy. We haven't tested the orbital moments against measurements.", "An element's sites are numbered as they come in the structure.", "The remaining notes are on the crystal's structure and ground state.", "r²SCAN can give a metal moments that are too large, or that the real one lacks, and can choose the wrong order."], "structure": {"cell": {"a": 8.104, "b": 3.912, "c": 7.805, "beta": 118.68}, "sites": [["Ni", "2a", 0, 0, 0], ["Ni", "2c", 0, 0, 0.5], ["Ni", "4i", 0.2454, 0, 0.3778], ["Rh", "4i", 0.2543, 0, 0.8719], ["Sn", "4i", 0.4983, 0, 0.7368]], "relaxed_in": "r²SCAN", "starting_structure": "a calculated one from the Alexandria database"}, "values": {"anisotropy_constant_MJ_per_m3": 0.09, "anisotropy_energy_meV_per_magnetic_atom": 0.061, "easy_axis": "[1 0 0.18]", "hard_axis": "[0.32 0 1]", "direction_is_clear_of_the_k_point_error": true, "anisotropy_field_T": 1.1, "magnetic_hardness_parameter": 1.57, "bound_on_the_energy_product_kJ_per_m3": 9, "spin_magnetisation_T": 0.21, "orbital_moments_μB": {"spins along [1 0 0.18]": {"Ni1": 0.057, "Ni2": 0.031, "Ni3": 0.016, "Rh": 0.02}, "spins along b": {"Ni1": 0.062, "Ni2": 0.054, "Ni3": 0.008, "Rh": 0.011}}}, "ground_state": {"method": "r²SCAN", "program": "dft", "energy_above_hull_meV_per_atom": 57, "magnetic_order": "ferromagnetic"}, "notes_on_the_results": {"notes": ["Spin–orbit coupling is added to the collinear state by second variation. In r²SCAN the spin moments within atomic spheres are Ni1 0.83, Ni2 0.44, Ni3 0.18, Rh 0.29 μB. The magnetic atoms are taken to be those of Ni1.", "The easiest direction is [1 0 0.18]. Spins along b cost 0.061 meV per magnetic atom more, and along [0.32 0 1], the hardest, 0.422. The barrier between the first two is K = 0.090 MJ/m³, to within about 0.032 from the k-points and how they are summed.", "In meV per magnetic atom, the energy along b less that along [1 0 0.18] is made of +0.082 from spin–orbit coupling in second variation with smearing, −0.022 from removing the smearing and +0.001 from the dipolar fields between the atoms (without a sample's shape). Half the change in each element's spin–orbit energy is Ni +0.083, Rh +0.036, Sn −0.038. That splits what two elements cause together equally between them, and would add up to the first part if second order were exact.", "Orbital moments are means over a site's atoms, projected on orthogonalised (Löwdin) atomic orbitals, in second variation, and positive where parallel to the atom's spin.", "The dipolar part is summed over the spin density of the run without spin–orbit coupling. It leaves out each atom's field on itself, taking an atom to be all the points that lie nearest to it.", "In its projected form, r²SCAN sees the spin density only along the direction that is being tested, so a tilt of the spins away from that direction has no exchange field. Symmetry lets the spins cant when they lie along some of these directions. The projected form leaves out the energy of that canting, which can exceed the whole anisotropy, and reverse its sign.", "The finest k-mesh has 3,600 points. The directions' energies are summed on it by tetrahedra, which have no smearing but converge more slowly with the k-mesh. The density, the spin and orbital moments and the elements' shares have a Gaussian smearing of 0.1 eV. The PAW data and the cutoff, of 528 eV, are the defaults of the DFT code."]}, "run_times": {"this_property": ["r²SCAN single point (8 atoms, 450 k-points, spin-polarised): 28 s on 8 vCPUs (Intel Xeon).", "NumPy and SciPy, dipolar sum over the spin density: 2 s on 8 vCPUs (Intel Xeon).", "r²SCAN single point with force-theorem magnetic anisotropy, continued from the converged state (8 atoms, 450 k-points, 3,600-point k-mesh for the non-self-consistent bands, spin-polarised): 4.0 min on 8 vCPUs (Intel Xeon).", "Together these used 36 vCPU-minutes."]}}